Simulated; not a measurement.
{"formula": "UMoO5", "space_group": "Pcca", "property": "Raman spectrum", "method": {"name": "harmonic modes at Γ, from force constants by displacements in r²SCAN+U", "program": "The DFT code, with our own scripts for the modes and their symmetries", "known_error": "In our tests on 11 magnets with a gap, ten of them with a U, half of 62 measured Raman lines were met within 1.2%, and nine in ten within 3.8%."}, "notes": ["Only a few kinds of bond are examined in naming a mode's motion, so it may also stretch others.", "The magnetic order has less symmetry than the atoms, and the modes are averaged over its domains, so any splitting that it causes is left out.", "Scattering by magnons is left out.", "The vibrations are calculated without spin–orbit coupling, which can shift them with such heavy atoms.", "The remaining notes are on the crystal's structure and ground state.", "The ground state's moments on uranium are the spins alone, without the orbital moments that spin–orbit coupling brings. The real moments on uranium, and their order, may be quite different, or they may vanish.", "The gap in r²SCAN+U may be too narrow, but a U on Mo or W can also open a gap in a crystal that is really a metal.", "r²SCAN+U can choose the wrong magnetic order, or give one to a crystal that really has none."], "caution": "The crystal's structure or ground state is in some doubt; see the notes after the results.", "values": {"lines_allowed_by_symmetry": 42, "strongest_line_cm-1": null, "strongest_line_percent_of_area": null, "strongest_line_efficiency_1e-9_per_cm_per_sr": null, "total_efficiency_1e-9_per_cm_per_sr": null, "lines": [{"frequency_cm-1": 67, "symmetry": "B3g", "kinetic_energy_and_motion": "U 92%"}, {"frequency_cm-1": 67, "symmetry": "B2g", "kinetic_energy_and_motion": "U 83%"}, {"frequency_cm-1": 75, "symmetry": "B2g", "kinetic_energy_and_motion": "Mo 63%, O 26%"}, {"frequency_cm-1": 84, "symmetry": "B3g", "kinetic_energy_and_motion": "Mo 60%, O 29%"}, {"frequency_cm-1": 96, "symmetry": "B1g", "kinetic_energy_and_motion": "U 85%"}, {"frequency_cm-1": 112, "symmetry": "Ag", "kinetic_energy_and_motion": "U 86%"}, {"frequency_cm-1": 130, "symmetry": "B3g", "kinetic_energy_and_motion": "U 59%, Mo 23%, O 18%"}, {"frequency_cm-1": 137, "symmetry": "Ag", "kinetic_energy_and_motion": "Mo 68%, O 29%"}, {"frequency_cm-1": 160, "symmetry": "B2g", "kinetic_energy_and_motion": "U 68%, O 32%"}, {"frequency_cm-1": 179, "symmetry": "B1g", "kinetic_energy_and_motion": "O 56%, Mo 43%"}, {"frequency_cm-1": 188, "symmetry": "B3g", "kinetic_energy_and_motion": "O 67%, Mo 25%"}, {"frequency_cm-1": 212, "symmetry": "B1g", "kinetic_energy_and_motion": "O 75%, Mo 22%"}, {"frequency_cm-1": 223, "symmetry": "B1g", "kinetic_energy_and_motion": "O 90%"}, {"frequency_cm-1": 224, "symmetry": "Ag", "kinetic_energy_and_motion": "O 89%"}, {"frequency_cm-1": 238, "symmetry": "B2g", "kinetic_energy_and_motion": "O 96%"}, {"frequency_cm-1": 239, "symmetry": "B3g", "kinetic_energy_and_motion": "O 88%"}, {"frequency_cm-1": 250, "symmetry": "B3g", "kinetic_energy_and_motion": "O 95%"}, {"frequency_cm-1": 255, "symmetry": "B3g", "kinetic_energy_and_motion": "O 93%"}, {"frequency_cm-1": 257, "symmetry": "B1g", "kinetic_energy_and_motion": "O 93%"}, {"frequency_cm-1": 264, "symmetry": "B2g", "kinetic_energy_and_motion": "O 75%, U 25%"}, {"frequency_cm-1": 279, "symmetry": "Ag", "kinetic_energy_and_motion": "O 83%, Mo 17%"}, {"frequency_cm-1": 287, "symmetry": "B1g", "kinetic_energy_and_motion": "O 78%, Mo 22%"}, {"frequency_cm-1": 291, "symmetry": "B3g", "kinetic_energy_and_motion": "O 94%"}, {"frequency_cm-1": 303, "symmetry": "B2g", "kinetic_energy_and_motion": "O 93%"}, {"frequency_cm-1": 304, "symmetry": "Ag", "kinetic_energy_and_motion": "O 100%"}, {"frequency_cm-1": 322, "symmetry": "B3g", "kinetic_energy_and_motion": "O 63%, Mo 29%"}, {"frequency_cm-1": 327, "symmetry": "B1g", "kinetic_energy_and_motion": "O 68%, Mo 30%"}, {"frequency_cm-1": 340, "symmetry": "B2g", "kinetic_energy_and_motion": "O 88%"}, {"frequency_cm-1": 359, "symmetry": "B3g", "kinetic_energy_and_motion": "O 66%, Mo 28%"}, {"frequency_cm-1": 416, "symmetry": "B1g", "kinetic_energy_and_motion": "O 71%, Mo 28%"}, {"frequency_cm-1": 419, "symmetry": "Ag", "kinetic_energy_and_motion": "O 99%"}, {"frequency_cm-1": 449, "symmetry": "B1g", "kinetic_energy_and_motion": "O 70%, Mo 30%"}, {"frequency_cm-1": 455, "symmetry": "B3g", "kinetic_energy_and_motion": "O 95%"}, {"frequency_cm-1": 455, "symmetry": "B2g", "kinetic_energy_and_motion": "O 95%"}, {"frequency_cm-1": 542, "symmetry": "B3g", "kinetic_energy_and_motion": "O 92%; stretches Mo–O"}, {"frequency_cm-1": 607, "symmetry": "B2g", "kinetic_energy_and_motion": "O 100%; stretches Mo–O"}, {"frequency_cm-1": 621, "symmetry": "B3g", "kinetic_energy_and_motion": "O 95%; stretches Mo–O"}, {"frequency_cm-1": 705, "symmetry": "Ag", "kinetic_energy_and_motion": "O 99%; stretches Mo–O"}, {"frequency_cm-1": 712, "symmetry": "B1g", "kinetic_energy_and_motion": "O 89%; stretches Mo–O"}, {"frequency_cm-1": 810, "symmetry": "B2g", "kinetic_energy_and_motion": "O 97%; stretches Mo–O"}, {"frequency_cm-1": 909, "symmetry": "B2g", "kinetic_energy_and_motion": "O 90%; stretches Mo–O"}, {"frequency_cm-1": 910, "symmetry": "Ag", "kinetic_energy_and_motion": "O 88%; stretches Mo–O"}], "optical_modes_by_where_symmetry_allows_them": {"Raman": "8Ag + 10B1g + 11B2g + 13B3g", "infrared": "9B1u + 10B2u + 12B3u", "neither Raman nor infrared": "8Au"}}, "structure": {"cell": {"a": 7.376, "b": 4.138, "c": 12.831}, "sites": [["U", "4d", 0.25, 0, 0.0216], ["Mo", "4c", 0, 0.1086, 0.25], ["O", "4c", 0, 0.518, 0.25], ["O", "4d", 0.25, 0, 0.2089], ["O", "4e", 0.25, 0.5, 0.0246], ["O", "8f", 0.0418, 0.011, 0.4005]], "relaxed_in": "r²SCAN+U (U = 1 eV on uranium and 2.7 eV on Mo)", "starting_structure": "a measured one from the Crystallography Open Database"}, "ground_state": {"method": "r²SCAN+U", "program": "dft", "energy_above_hull_meV_per_atom": 0, "magnetic_order": "antiferromagnetic"}, "notes_on_the_results": {"notes": ["The lines' areas aren't calculated. The DFT code gives a magnet's only in a GGA, and in PBEsol without a U this one has no gap, or almost none.", "A separate calculation of its harmonic spectrum, by frozen waves, found no imaginary mode at its own wavevectors.", "The remaining notes are on the crystal's structure and ground state.", "In rougher runs, whose k-points may differ, another magnetic order lies only 0.2 meV per U or Mo atom below the one that is given, and has a gap in r²SCAN+U that is about 0.5 eV narrower.", "The ground state's band edges weren't searched for again with spin–orbit coupling, so its gap with that may be too wide."]}, "run_times": {"this_property": ["r²SCAN+U finite-difference Γ-point phonons with their ground state (56 atoms, 24 k-points, spin-polarised): 6.8 h on 16 vCPUs (Intel Xeon).", "PBEsol single point (56 atoms, 18 k-points, spin-polarised): 28 s on 16 vCPUs (Intel Xeon).", "Together these used 109 vCPU-hours."]}}